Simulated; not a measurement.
{"formula": "BaSrAgZn", "space_group": "Amm2", "property": "relaxed structure and formation energy", "method": {"name": "r²SCAN", "program": "dft", "known_error": "On alloys and other crystals with few anions or none in our tests, it missed measured formation enthalpies by 0.05 eV per atom and volumes by 1.5% on average. Its competing phases and elements may have used any of our builds. Put on one zero, their energies agreed within 0.13 meV per atom in nine of ten, but about one magnetic run in fifty ended in another state."}, "notes": ["A learned potential took the relaxation's first steps, and DFT finished it. No distortion of lower symmetry was looked for, except any that an order of spins or orbitals brings, so the crystal may be unstable against one.", "The hull is built from a list of measured and predicted phases of these elements, in the same method. Most of those were relaxed by a learned potential and then loosely by DFT, which in a few left the potential's cell as it was.", "In our tests the cohesive energies of 22 transition metals missed by 0.4 eV per atom on average, and a compound carries its elements' errors in proportion.", "The states at the Fermi level are averaged over about 0.1 eV.", "The formation energy is relative to bcc Ba, fcc Sr (ferromagnetic in r²SCAN, unlike the real metal; the moments lower that metal by about 8 meV per Sr atom), fcc Ag and hcp Zn.", "Our list of phases has no other structure of this formula, so none was compared."], "values": {"formation_energy_eV_per_atom": -0.218, "energy_above_hull_meV_per_atom": 22, "cohesive_energy_eV_per_atom": 2.26, "band_gap_eV": 0.0, "states_at_fermi_level_per_eV_per_atom": 0.79, "unenhanced_sommerfeld_coefficient_mJ_per_K2_per_mol_of_atoms": 1.86, "density_g_per_cm3": 4.85, "volume_Å3_per_atom": 34.1, "magnetic_order": "none", "dimensions_of_bonding": 3, "is_polar": true, "nearest_neighbours_Å": {"Ag–Zn": 2.74, "Sr–Zn": 3.33, "Ba–Ag": 3.46}, "neighbours": {"Ba": "3 Ag (2 at 3.46 and 1 at 3.63 Å), 4 Zn at 3.51 Å and 6 Sr (2 at 4.20 and 4 at 4.28 Å)", "Sr": "3 Zn (2 at 3.33 and 1 at 3.81 Å), 4 Ag at 3.46 Å and 6 Ba (2 at 4.20 and 4 at 4.28 Å)", "Ag": "2 Zn at 2.74 Å (118° apart), 4 Sr at 3.46 Å and 3 Ba (2 at 3.46 and 1 at 3.63 Å)", "Zn": "2 Ag at 2.74 Å (118° apart), 3 Sr (2 at 3.33 and 1 at 3.81 Å) and 4 Ba at 3.51 Å"}, "lowest_mixture_of_other_formulas": [{"formula": "SrAg", "space_group": "Pnma", "share_of_atoms": 0.5, "formation_energy_eV_per_atom": -0.289, "structure_is_from": "the Materials Project"}, {"formula": "Ba2Zn3", "space_group": "Immm", "share_of_atoms": 0.312, "formation_energy_eV_per_atom": -0.215, "structure_is_from": "Alexandria"}, {"formula": "Ba2Zn", "space_group": "I4/mmm", "share_of_atoms": 0.188, "formation_energy_eV_per_atom": -0.149, "structure_is_from": "the Materials Project"}], "energy_above_that_mixture_meV_per_atom": 22}, "structure": {"cell": {"a": 4.699, "b": 4.708, "c": 12.332}, "sites": [["Ba", "2a", 0, 0, 0], ["Sr", "2b", 0.5, 0, 0.2819], ["Ag", "2a", 0, 0, 0.7054], ["Zn", "2b", 0.5, 0, 0.5908]], "relaxed_in": "r²SCAN", "before_relaxation": {"source": "a calculated one from the Alexandria database", "space_group": "Amm2", "cell": {"a": 4.779, "b": 4.623, "c": 12.549}, "sites": [["Ba", "2a", 0, 0, 0], ["Sr", "2b", 0.5, 0, 0.2819], ["Ag", "2a", 0, 0, 0.7077], ["Zn", "2b", 0.5, 0, 0.5879]]}}, "notes_on_the_results": {"notes": ["Weak moments appear on a coarse mesh of k-points, but the finest leaves only a net 0.09 μB in its cell of 4 atoms, which counts as a trace."]}, "run_times": {"relaxation_and_ground_state": ["The learned potential PET-MAD, first guess at the structure, which DFT may not use (4 atoms): 12 s on 4 vCPUs (AMD EPYC).", "r²SCAN single point, 4 runs (4 atoms): from 8 s (240 k-points, light settings) to 17 s (240 k-points, spin-polarised, light settings) on 4 vCPUs (AMD EPYC), summing to 56 s.", "r²SCAN relaxation, 3 runs (4 atoms, spin-polarised, 5 steps): from 22 s (270 k-points) to 1.7 min (1,512 k-points) on 16 vCPUs (AMD EPYC), summing to 3.7 min.", "r²SCAN single point with band energies (4 atoms, 420 k-points, bands at 284 k-points): 25 s on 4 vCPUs (AMD EPYC).", "Together these used 65 vCPU-minutes."]}}